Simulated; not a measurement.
{"series": "Guests making the same hops into vacancies of amorphous NbN, in which only the guest changes", "guest": "In", "host": "amorphous NbN", "what": "One In atom on a site of Nb, hopping into a vacancy of that site's element beside it. A real glass needn't diffuse by vacancies, which can close up, above all when it's warm.", "method": "Plane-wave PAW DFT in our DFT code, in neutral cells at the host's own lattice, with a Gaussian smearing of 0.1 eV and no vibrational terms. r²SCAN relaxed the atoms to about 0.025 eV/Å, and ran climbing-image elastic bands to 0.06, at the one k-point (¼, ¼, ¼) and without the program's default test that a top has only one unstable direction. Its energies are single points with a search for lower electronic states, on a shifted 2×2×2 mesh, with a smooth cutoff centred on 510 eV, and are extrapolated to no smearing. PBEsol and RPBE have the same structures, scaled to the host's volume in that functional, with no relaxation or search of their own, so a very low barrier can come out negative. They start from r²SCAN's state, or for a foreign guest from V to Ni afresh, with a moment on it.", "search": "The learned potential PET-MAD-S 1.6 tried 24 random vacancies, each with up to three of its nearest like atoms. 23 stayed open at both ends of a hop with a barrier, and each took its easiest such hop. r²SCAN ran 12 of them for the host's own atom, and these are among those that it confirmed. So they aren't a fair sample of all its sites, and probably favour that atom over a guest. A guest starts from that atom's band. The potential also relaxed three bowed paths for it, and r²SCAN ran the lowest that went another way, if that was about as low. Other neighbours' hops, and the vacancy's way back round the guest, weren't tried.", "definitions": "The substitution energy is that of exchanging a host atom for the guest, with both elements as reservoirs. It and the binding count from any lower state to which the host relaxed once its atom was put back (host_settled_by_eV). A vacancy's formation energy is against its own element too. The binding is positive where the guest makes the vacancy cheaper to form. The barrier is the path's top over its start. The activation over the host's own atom is the guest's barrier, less that atom's on the same hop and less the binding. An element's reference is its crystal, relaxed in each functional: body-centred tetragonal In; body-centred cubic Nb. A rate is (kT/h) exp(−barrier/kT), with that prefactor assumed, for a guest that is already at the start. It ignores the hop back, and so is no rate of diffusion. Neighbours lie within 0.45 Å of the sum of the two covalent radii. Charges and volumes are Bader's, and are null where the program warned of unstable basins at or beside the guest, and for Be, whose charges proved erratic. Moments are Hirshfeld's, and in a host that is otherwise no magnet a small one on the cell alone may be an artefact. atoms_near lists those within 3.6 Å of the guest, by their x, y and z from it in Å. band is at the one k-point, and gives each image's distance of the guest from its start in Å, and its energy in eV. Of the other bands, an unfinished one was usually stopped as too high, so its top is no saddle, and one to no well ends under 0.05 eV below its top. band's_warnings are the program's own codes. estimated_change_at_a_relaxed_volume_eV comes from the pressures and the bulk modulus, and isn't included in any value.", "lab_check": "This sort of host hasn't been checked. In metallic glasses, changes between guests in the main method's mean activation over the host's own atom missed those in measured activation energies of diffusion by 105% of their size.", "known_errors": "Sites differ, and one guest's barriers in one host scatter by a median 60% of their mean. A missed path leaves a barrier too high. Twice as many bowed paths from another seed moved 48 barriers by a mean of 0.000 eV (0.0% of their mean size). Going from the one k-point to the mesh moved 1309 barriers of voids and vacancies by a mean of 0.05 eV (5% of their mean size), and a 3×3×3 mesh then moved 16 voids' barriers by a mean of 0.02 eV (1% of their mean size). VASP's r²SCAN, on the same structures, differed from 23 barriers by a mean of 0.005 eV (0.5% of their mean size). The test of a top's order left 13 voids' barriers unchanged, 12 of them in metallic glasses. Three more, in trial cells of nitrides, gave no comparison, as the repeat found a lower start. No larger cell was tried.", "the_host": {"cells": "3 periodic cells with no surface, chosen from four or five for a low energy and no strong Bragg peak, though so small a cell can be partly ordered or demixed. Learned potentials quenched them from the melt (NEP89, under 1 GPa, at about 100 K/ps; PET-MAD-S 1.6 at about 200 K/ps), with springs to keep hot anions from pairing. The learned PET-MAD-S 1.6 annealed each briefly and kept whichever of 500 or more local disturbances, swaps of unlike atoms among them, lowered it, and r²SCAN relaxed it to about zero stress. Such a glass can still settle further, and a deposited film can be more porous, less pure or crystalline.", "atoms_in_a_cell": {"N": 56, "Nb": 56}, "in_r²SCAN_without_spin": {"density_g_cm3": 7.47, "one_cell's_rough_bulk_modulus_GPa": 240, "states_at_the_Fermi_level_per_eV_and_atom": 0.36, "mean_Bader_charges_e": {"N": -1.64, "Nb": 1.64}}}, "over_the_hops": {"on_Nb_sites": {"substitution_energy_eV": {"count": 4, "mean": {"r²SCAN": 3.29, "PBEsol": 3.52, "RPBE": 3.31}, "r²SCAN's_range": [2.59, 3.75], "r²SCAN's_standard_error": 0.25, "methods'_agreement_beyond_0.05_eV": {"on_each_member's_sign": {"agree": 4, "disagree": 0}, "on_each_pair's_order": {"agree": 6, "disagree": 0}}}, "binding_to_the_vacancy_eV": {"count": 3, "mean": {"r²SCAN": 0.41, "PBEsol": 0.37, "RPBE": 0.32}, "r²SCAN's_range": [0.2, 0.69], "r²SCAN's_standard_error": 0.15, "methods'_agreement_beyond_0.05_eV": {"on_each_member's_sign": {"agree": 3, "disagree": 0}, "on_each_pair's_order": {"agree": 3, "disagree": 0}}}, "barrier_eV": {"count": 4, "mean": {"r²SCAN": 0.56, "PBEsol": 0.51, "RPBE": 0.58}, "r²SCAN's_range": [0.08, 1.05], "r²SCAN's_standard_error": 0.24, "methods'_agreement_beyond_0.05_eV": {"on_each_member's_sign": {"agree": 3, "disagree": 0, "too_close_to_tell": 1}, "on_each_pair's_order": {"agree": 6, "disagree": 0}}}, "activation_over_the_host's_own_atom_eV": {"count": 3, "mean": {"r²SCAN": -1.47, "PBEsol": -1.58, "RPBE": -1.36}, "r²SCAN's_range": [-2.13, -0.4], "r²SCAN's_standard_error": 0.54, "methods'_agreement_beyond_0.05_eV": {"on_each_member's_sign": {"agree": 3, "disagree": 0}, "on_each_pair's_order": {"agree": 3, "disagree": 0}}}}}, "hops": [{"hop": 1, "cell": 1, "between_sites_of": "Nb", "barrier_eV": {"r²SCAN": 0.08, "PBEsol": 0.01, "RPBE": 0.04}, "end_over_start_eV": {"r²SCAN": -0.11, "PBEsol": -0.15, "RPBE": -0.16}, "substitution_energy_eV": {"r²SCAN": 3.75, "PBEsol": 3.84, "RPBE": 3.78}, "binding_to_the_vacancy_eV": {"r²SCAN": 0.2, "PBEsol": 0.2, "RPBE": 0.12}, "activation_over_the_host's_own_atom_eV": {"r²SCAN": -2.13, "PBEsol": -2.29, "RPBE": -2.16}, "barrier_of_the_host's_own_atom_eV": {"r²SCAN": 2.01, "PBEsol": 2.09, "RPBE": 2.08}, "vacancy's_formation_energy_with_no_guest_eV": {"r²SCAN": 2.14, "PBEsol": 2.45, "RPBE": 1.7}, "log10_of_the_hop's_rate_per_s": {"100 °C": {"r²SCAN": 11.9, "PBEsol": 12.7, "RPBE": 12.4, "spread": 0.8}, "400 °C": {"r²SCAN": 12.6, "PBEsol": 13.1, "RPBE": 12.9, "spread": 0.5}}, "in_r²SCAN": {"with_no_vacancy": {"distance_from_the_site_Å": 0.1, "neighbours": {"N": {"count": 5, "shortest_Å": 2.28, "mean_Å": 2.36}, "Nb": {"count": 10, "shortest_Å": 2.86, "mean_Å": 3.07}}, "charge_e": 0.88, "volume_Å³": 14.2, "moment_μB": 0.0}, "at_the_start": {"neighbours": {"N": {"count": 5, "shortest_Å": 2.17, "mean_Å": 2.34}, "Nb": {"count": 9, "shortest_Å": 3.04, "mean_Å": 3.15}}, "charge_e": 1.19, "volume_Å³": 14.8, "moment_μB": 0.0, "atoms_near": "N 1.01 0.99 1.64; N 0.72 -2.05 -0.67; N -0.54 2.13 -0.65; N -0.84 -1.11 2.04; N -0.99 -0.34 -2.25; Nb -2.74 -0.89 0.98; Nb 1.09 -0.92 -2.72; Nb -1.41 -2.27 -1.51; Nb -2.28 1.97 0.64; Nb -0.62 0.84 2.95; Nb -0.28 -2.93 1.12; Nb 0.91 1.98 -2.27; Nb 0.90 2.95 0.80; N -3.34 0.46 -0.68; N 2.63 0.37 -2.20; Nb -2.08 1.67 -2.22; N 2.41 2.50 -0.60; Nb 2.54 -2.47 0.16"}, "at_the_top": {"neighbours": {"N": {"count": 3, "shortest_Å": 2.08, "mean_Å": 2.26}, "Nb": {"count": 8, "shortest_Å": 2.89, "mean_Å": 3.21}}, "charge_e": 1.17, "volume_Å³": 15.9, "moment_μB": 0.0, "atoms_near": "N 0.47 1.02 1.76; N 0.12 -2.21 -0.68; N -1.08 2.03 -0.59; N -1.40 -1.07 1.95; N -1.53 -0.45 -2.18; Nb 0.54 -0.97 -2.67; Nb 0.38 1.94 -2.24; N 2.11 0.31 -2.21; Nb 0.35 2.94 0.84; N 1.87 2.44 -0.56; Nb 1.99 -2.53 0.17; Nb -0.85 -2.91 1.14; Nb -1.18 0.80 2.99; Nb -1.92 -2.41 -1.51; Nb -2.82 1.91 0.68"}, "moving_most_across_the_top": "the guest", "at_the_end": {"neighbours": {"N": {"count": 3, "shortest_Å": 2.08, "mean_Å": 2.34}, "Nb": {"count": 6, "shortest_Å": 2.75, "mean_Å": 3.06}}, "charge_e": 0.94, "volume_Å³": 16.5, "moment_μB": 0.0}, "jump_Å": 1.8, "neighbours_left_behind": 10, "other_atoms_that_moved_over_1_Å": [], "band": [[0.0, 0.0], [0.1, 0.03], [0.4, 0.09], [0.5, 0.1], [0.8, 0.08], [0.9, 0.06], [1.1, 0.01], [1.4, -0.05], [1.6, -0.09], [1.7, -0.11], [1.8, -0.13]], "moved_with_spin": false, "rise_in_the_cell's_pressure_from_start_to_top_GPa": -0.07, "estimated_change_at_a_relaxed_volume_eV": {"barrier": 0.0}}}, {"hop": 2, "cell": 1, "between_sites_of": "Nb", "doubts": ["Some of these results are doubtful; see the notes after them."], "barrier_eV": {"r²SCAN": 1.05, "PBEsol": 1.08, "RPBE": 1.24}, "end_over_start_eV": {"r²SCAN": 0.77, "PBEsol": 0.74, "RPBE": 0.92}, "substitution_energy_eV": {"r²SCAN": 3.45, "PBEsol": 3.74, "RPBE": 3.48}, "binding_to_the_vacancy_eV": {"r²SCAN": 0.69, "PBEsol": 0.58, "RPBE": 0.59}, "activation_over_the_host's_own_atom_eV": {"r²SCAN": -0.4, "PBEsol": -0.41, "RPBE": -0.25}, "barrier_of_the_host's_own_atom_eV": {"r²SCAN": 0.76, "PBEsol": 0.9, "RPBE": 0.91}, "vacancy's_formation_energy_with_no_guest_eV": {"r²SCAN": 1.62, "PBEsol": 2.1, "RPBE": 1.29}, "log10_of_the_hop's_rate_per_s": {"100 °C": {"r²SCAN": -1.3, "PBEsol": -1.6, "RPBE": -3.9, "spread": 2.6}, "400 °C": {"r²SCAN": 5.3, "PBEsol": 5.1, "RPBE": 3.8, "spread": 1.5}}, "in_r²SCAN": {"with_no_vacancy": {"distance_from_the_site_Å": 0.5, "neighbours": {"N": {"count": 3, "shortest_Å": 2.16, "mean_Å": 2.32}, "Nb": {"count": 10, "shortest_Å": 2.75, "mean_Å": 3.11}}, "charge_e": 0.66, "volume_Å³": 15.9, "moment_μB": 0.0}, "at_the_start": {"neighbours": {"N": {"count": 4, "shortest_Å": 2.13, "mean_Å": 2.36}, "Nb": {"count": 9, "shortest_Å": 2.83, "mean_Å": 3.08}}, "charge_e": 0.77, "volume_Å³": 15.5, "moment_μB": 0.0, "atoms_near": "N -1.12 -0.01 -1.81; N -1.92 -0.35 1.10; N 0.97 2.21 -0.73; N 1.72 -0.55 -1.81; Nb 1.34 -0.71 2.40; Nb 2.17 -1.83 -0.18; Nb -1.29 1.07 2.39; Nb 1.19 2.28 1.42; N 0.66 -2.50 1.50; Nb 0.28 1.49 -2.66; Nb 0.00 -1.89 -2.43; N 2.75 0.94 1.04; Nb -2.69 -1.49 -0.58; N -1.31 2.69 0.95; Nb -1.38 -1.83 2.58; Nb 2.96 1.17 -1.34; N 0.68 1.20 3.31"}, "at_the_top": {"neighbours": {"N": {"count": 5, "shortest_Å": 2.08, "mean_Å": 2.25}, "Nb": {"count": 7, "shortest_Å": 2.88, "mean_Å": 3.15}}, "charge_e": 1.6, "volume_Å³": 12.8, "moment_μB": 0.0, "atoms_near": "N 0.14 -1.50 -1.43; N -0.31 1.53 1.41; N -0.48 -1.54 1.49; N 2.21 0.94 -0.32; N 0.19 1.49 -1.96; N -2.60 -1.12 -0.11; Nb 1.74 -0.04 -2.29; Nb 0.11 -0.05 2.90; Nb 0.91 2.82 -0.46; Nb -1.30 -2.80 -0.23; N -2.54 1.85 -0.27; Nb 2.60 0.96 1.77; Nb -2.44 1.61 1.74; Nb -2.53 -1.26 1.98; Nb -0.82 -1.23 -3.22"}, "moving_most_across_the_top": "the guest", "at_the_end": {"neighbours": {"N": {"count": 6, "shortest_Å": 2.18, "mean_Å": 2.3}, "Nb": {"count": 9, "shortest_Å": 3.01, "mean_Å": 3.16}}, "charge_e": 1.66, "volume_Å³": 11.9, "moment_μB": 0.0}, "jump_Å": 2.6, "neighbours_left_behind": 8, "other_atoms_that_moved_over_1_Å": [], "band": [[0.0, 0.0], [0.1, 0.08], [0.5, 0.37], [0.8, 0.63], [1.2, 0.87], [1.5, 1.0], [1.9, 1.06], [2.3, 0.92], [2.6, 0.8], [2.6, 0.72]], "moved_with_spin": false, "rise_in_the_cell's_pressure_from_start_to_top_GPa": -0.8, "estimated_change_at_a_relaxed_volume_eV": {"barrier": 0.0}}, "notes_on_the_results": {"doubts": ["At the start, a host atom lies over 1 Å from its place in the hop of the host's own atom."]}}, {"hop": 3, "cell": 2, "between_sites_of": "Nb", "doubts": ["Some of these results are doubtful; see the notes after them."], "barrier_eV": {"r²SCAN": 0.9, "PBEsol": 0.86, "RPBE": 0.88}, "end_over_start_eV": {"r²SCAN": 0.9, "PBEsol": 0.89, "RPBE": 0.92}, "substitution_energy_eV": {"r²SCAN": 3.36, "PBEsol": 3.53, "RPBE": 3.27}, "binding_to_the_vacancy_eV": {"r²SCAN": 0.35, "PBEsol": 0.33, "RPBE": 0.26}, "activation_over_the_host's_own_atom_eV": {"r²SCAN": -1.87, "PBEsol": -2.05, "RPBE": -1.66}, "barrier_of_the_host's_own_atom_eV": {"r²SCAN": 2.43, "PBEsol": 2.58, "RPBE": 2.27}, "vacancy's_formation_energy_with_no_guest_eV": {"r²SCAN": 0.37, "PBEsol": 0.47, "RPBE": -0.12}, "log10_of_the_hop's_rate_per_s": {"100 °C": {"r²SCAN": 0.7, "PBEsol": 1.2, "RPBE": 1.1, "spread": 0.5}, "400 °C": {"r²SCAN": 6.4, "PBEsol": 6.7, "RPBE": 6.6, "spread": 0.3}}, "in_r²SCAN": {"with_no_vacancy": {"distance_from_the_site_Å": 0.2, "neighbours": {"N": {"count": 6, "shortest_Å": 2.18, "mean_Å": 2.41}, "Nb": {"count": 10, "shortest_Å": 2.74, "mean_Å": 3.27}}, "charge_e": 1.2, "volume_Å³": 14.2, "moment_μB": 0.0}, "at_the_start": {"neighbours": {"N": {"count": 4, "shortest_Å": 2.21, "mean_Å": 2.3}, "Nb": {"count": 7, "shortest_Å": 3.09, "mean_Å": 3.23}}, "charge_e": 1.32, "volume_Å³": 15.6, "moment_μB": 0.0, "atoms_near": "N 1.77 1.12 -0.71; N -1.42 0.91 1.46; N -1.92 -1.19 -0.71; N 0.80 -2.26 -0.04; N 1.59 0.02 2.12; Nb -0.68 -2.68 -1.37; Nb 0.91 0.95 -2.80; Nb -1.83 0.01 -2.50; N -0.99 -2.01 2.19; Nb -3.18 0.50 0.04; N -2.24 1.79 -1.54; Nb 2.60 1.68 1.11; Nb 0.21 1.46 3.00; Nb 2.57 -1.79 1.47; Nb 3.36 -0.25 -1.00"}, "at_the_top": {"neighbours": {"N": {"count": 4, "shortest_Å": 2.21, "mean_Å": 2.33}, "Nb": {"count": 8, "shortest_Å": 2.96, "mean_Å": 3.25}}, "charge_e": 1.39, "volume_Å³": 15.1, "moment_μB": 0.0, "atoms_near": "N -1.21 -0.79 1.67; N 2.03 -0.73 -0.52; N -2.05 0.07 -1.33; N 0.79 1.27 -1.93; N -1.23 2.05 1.04; N 1.55 1.26 2.13; Nb 1.16 -0.85 -2.59; Nb 2.87 -0.19 1.34; Nb -2.74 1.64 -0.32; Nb -2.94 -1.30 0.23; Nb 0.48 -0.34 3.22; Nb -1.60 -1.75 -2.28; N -1.61 -2.91 -0.53; Nb -1.08 1.16 -2.99; Nb 2.96 0.94 -1.58; N 1.90 -1.79 2.36; Nb -2.26 0.78 2.65"}, "moving_most_across_the_top": "the guest", "at_the_end": {"neighbours": {"N": {"count": 5, "shortest_Å": 2.22, "mean_Å": 2.35}, "Nb": {"count": 8, "shortest_Å": 3.0, "mean_Å": 3.26}}, "charge_e": 1.46, "volume_Å³": 14.5, "moment_μB": 0.0}, "jump_Å": 1.91, "neighbours_left_behind": 4, "other_atoms_that_moved_over_1_Å": [], "band": [[0.0, 0.0], [0.2, 0.06], [0.6, 0.21], [0.8, 0.38], [1.1, 0.57], [1.4, 0.7], [1.7, 0.87], [1.8, 0.9], [1.9, 0.89]], "moved_with_spin": false, "rise_in_the_cell's_pressure_from_start_to_top_GPa": -0.46, "estimated_change_at_a_relaxed_volume_eV": {"barrier": 0.01}}, "notes_on_the_results": {"doubts": ["The end lies under 0.05 eV below the top, on the band or in the single points, so the guest may fall straight back."]}}, {"hop": 4, "cell": 3, "between_sites_of": "Nb", "no_binding": "The guest's places with and without the vacancy are 1.6 Å apart, so the difference between two sites might count as binding.", "doubts": ["At the start, the guest lies over 1 Å from its place in the hop of the host's own atom.", "Some of these results are doubtful; see the notes after them."], "barrier_eV": {"r²SCAN": 0.2, "PBEsol": 0.11, "RPBE": 0.16}, "end_over_start_eV": {"r²SCAN": 0.21, "PBEsol": 0.13, "RPBE": 0.17}, "substitution_energy_eV": {"r²SCAN": 2.59, "PBEsol": 2.97, "RPBE": 2.72}, "barrier_of_the_host's_own_atom_eV": {"r²SCAN": 0.47, "PBEsol": 0.57, "RPBE": 0.51}, "vacancy's_formation_energy_with_no_guest_eV": {"r²SCAN": 1.53, "PBEsol": 1.88, "RPBE": 1.11}, "log10_of_the_hop's_rate_per_s": {"100 °C": {"r²SCAN": 10.2, "PBEsol": 11.4, "RPBE": 10.7, "spread": 1.2}, "400 °C": {"r²SCAN": 11.6, "PBEsol": 12.3, "RPBE": 12.0, "spread": 0.7}}, "in_r²SCAN": {"with_no_vacancy": {"distance_from_the_site_Å": 0.2, "neighbours": {"N": {"count": 4, "shortest_Å": 2.28, "mean_Å": 2.35}, "Nb": {"count": 7, "shortest_Å": 2.81, "mean_Å": 2.96}}, "charge_e": 0.6, "volume_Å³": 16.9, "moment_μB": 0.0}, "at_the_start": {"neighbours": {"N": {"count": 3, "shortest_Å": 2.22, "mean_Å": 2.32}, "Nb": {"count": 5, "shortest_Å": 2.89, "mean_Å": 3.04}}, "charge_e": 0.78, "volume_Å³": 18.1, "moment_μB": 0.0, "atoms_near": "N 0.44 -1.60 1.47; N 0.62 -0.97 -1.99; N 1.17 1.86 1.10; N -1.28 0.94 2.17; Nb -2.08 0.97 -1.76; Nb 0.11 2.94 -0.32; Nb 0.08 -0.34 2.99; Nb -1.15 -1.97 -2.17; Nb 1.19 1.38 -2.59; N -3.06 0.82 0.09; N -0.81 2.53 -2.30; Nb 3.08 1.59 0.61"}, "at_the_top": {"neighbours": {"N": {"count": 2, "shortest_Å": 2.2, "mean_Å": 2.22}, "Nb": {"count": 6, "shortest_Å": 2.78, "mean_Å": 3.13}}, "charge_e": 0.67, "volume_Å³": 19.1, "moment_μB": 0.0, "atoms_near": "N -0.63 -0.82 -1.95; N -0.65 -1.59 1.43; N 0.21 2.37 1.25; Nb 2.06 1.75 0.63; N 2.04 -1.92 -0.01; Nb 0.08 1.48 -2.59; Nb -1.02 -0.30 2.90; Nb 0.76 -2.49 -1.85; Nb -0.99 3.09 -0.31; N -2.32 1.00 2.09; Nb 1.13 -2.70 1.84"}, "moving_most_across_the_top": "the guest", "at_the_end": {"neighbours": {"N": {"count": 2, "shortest_Å": 2.19, "mean_Å": 2.21}, "Nb": {"count": 7, "shortest_Å": 2.74, "mean_Å": 3.17}}, "charge_e": 0.71, "volume_Å³": 18.7, "moment_μB": 0.0}, "jump_Å": 1.26, "neighbours_left_behind": 3, "other_atoms_that_moved_over_1_Å": [], "band": [[0.0, 0.0], [0.1, 0.01], [0.2, 0.02], [0.4, 0.06], [0.6, 0.1], [0.7, 0.14], [1.0, 0.17], [1.1, 0.17], [1.3, 0.17]], "moved_with_spin": false, "rise_in_the_cell's_pressure_from_start_to_top_GPa": -0.11, "estimated_change_at_a_relaxed_volume_eV": {"barrier": 0.0}}, "notes_on_the_results": {"doubts": ["The end lies under 0.05 eV below the top, on the band or in the single points, so the guest may fall straight back."]}}], "run_times": ["r²SCAN relaxations and elastic bands in our DFT code, for a hop into a vacancy, 3 runs (111 atoms): 34 to 56 s each on one H200.", "searches for lower electronic states, and single points in r²SCAN, PBEsol and RPBE, in our DFT code, 7 runs (111 to 112 atoms): 28 to 86 s each on one H200.", "a search for paths on the learned potential PET-MAD-S 1.6, 4 runs (111 atoms): 349 to 380 s each on 4 vCPUs (Intel Xeon).", "r²SCAN relaxations and elastic bands in our DFT code, for a hop into a vacancy, 5 runs (111 atoms): 23 to 41 s each on one H100.", "searches for lower electronic states, and single points in r²SCAN, PBEsol and RPBE, in our DFT code, 8 runs (111 to 112 atoms): 31 to 87 s each on one H100.", "r²SCAN relaxations in our DFT code, of a guest on the host's site, 4 runs (112 atoms): 101 to 174 s each on 8 vCPUs (AMD EPYC, AMD EPYC 9755).", "r²SCAN relaxation of an element's crystal in our DFT code, 2 runs (1 atoms): 9 to 19 s each on 8 vCPUs (AMD EPYC).", "PBEsol relaxation of an element's crystal in our DFT code, 2 runs (1 atoms): 7 to 16 s each on 8 vCPUs (AMD EPYC).", "RPBE relaxation of an element's crystal in our DFT code, 2 runs (1 atoms): 6 to 20 s each on 8 vCPUs (AMD EPYC)."]}